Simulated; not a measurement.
{"property": "capture of carriers at a defect's level", "host": "monoclinic HfO₂", "formula": "HfO2", "space_group": "P2_1/c", "defect": "C on a site of O next to Ti on a site of Hf", "symbol": "C_O–Ti_Hf", "level": "(-1/-2)", "lies_on": "site 1 of O's 2 kinds (4 Hf at a mean 2.20 Å in the crystal)", "series": ["Capture at the levels of C_O–Ti_Hf in monoclinic HfO₂", "Capture at the (-1/-2) level of C_O in monoclinic HfO₂, alone and with a neighbouring defect", "Capture at the (-1/-2) level of Ti_Hf in monoclinic HfO₂, alone and with a neighbouring defect"], "method": "Every value is calculated by DFT, and not measured, in our plane-wave PAW DFT code. Each is under its method's name: the screened hybrid HSE06; DD-r²SCAN, which is r²SCAN with a share of 1/ε∞ = 0.22 of unscreened exact exchange; the middle-range hybrid HISS; or plain r²SCAN, whose gap is too narrow. The cell has 144 sites, on r²SCAN's lattice, with one mean-value k-point and smooth cutoffs centred on 510 eV (HSE06 and HISS) and 540 eV (DD-r²SCAN and r²SCAN). Each charge's start came from a search of many sites, shapes and spins in r²SCAN and HSE06, on an earlier build. HSE06 relaxed those starts. To find two states that a downhill path joins, one charge's structure is then given the other charge and relaxed. Each method relaxed both states at those spins, and followed each along the line through the minima, with closed shells kept unpolarised. Lower electronic states were searched for at both minima's structures, and not at the other points. The points take a looser SCF tolerance than the default, which moved a test's energy by under 0.2 meV. Where the carrier leaves its orbital on the defect, the difference of the two curves is extended as a straight line. Levels have Kumagai and Oba's correction (Phys. Rev. B 89, 195205), and count from that method's own band edges. The ions beyond the cell are added, as a second vibration that a point charge displaces, to the relaxation energies, Huang–Rhys factors, light, barriers and cross-sections. Cross-sections follow Alkauskas, Yan and Van de Walle (Phys. Rev. B 90, 075202), on each method's anharmonic curves. All take HSE06's electron–phonon coupling with the bands within 26 meV of the edge, uncorrected for the cell's charge, and a point charge's Sommerfeld factor at HSE06's harmonic mean mass. That analysis is by our own code. There is no spin–orbit coupling, dispersion term, vibrational entropy or narrowing of the gap by vibrations.", "lab_check": {"result": "This kind missed most of the marks that were set before it was compared with measurements. Only its levels passed. The figures are HSE06's, mostly for Si, Ge and GaN, and no gate oxide or silicon nitride was checked.", "levels": "Passed in HSE06 and DD-r²SCAN, and missed in the other two. 55 of 57 were found, and missed by 0.13 eV on average (10% of the gap), and by up to 0.67. DD-r²SCAN's missed by 0.13, HISS's by 0.18 and r²SCAN's by 0.28. Differences within a host missed by 0.14 eV, which is 90% of their mean size, though those over 0.2 eV had the right sign in 93% of pairs. The only three in oxides (Ga₂O₃ and ZnO) were all about 0.4 eV too shallow (34 to 71% of their depth). HSE06's gaps of GaN and AlN are 8% too narrow, and the other hybrids' 5 to 16% too wide. Oxides' gaps may be further off.", "relaxation_energies": "Missed. 20 were too large by 0.17 eV on average (53% of the measured mean), as an offset and not a factor, and the other hybrids' were larger still. In GaN about 0.07 eV of that comes from how the measured ones are defined. Changes within a host were good to 28%, and those over 0.1 eV had the right sign in 96% of pairs. Ten phonon energies were 37% too low, largely as they leave out the ions beyond the cell.", "light": "Missed. All 16 energies were too low, by 0.45 eV on average (17%; DD-r²SCAN's missed by 12% and HISS's by 11%) and by up to 1.3 in ZnO, though changes over 0.2 eV within a host all had the right sign. Ten widths in GaN were within 11% on average, but their order was unreliable.", "cross_sections": "Missed badly. 30 of 44 got a value. The 16 that release under three times their relaxation energy were off by a median factor of 10, and by up to 10⁵. The other 14 were off by a median factor of about 6,000, and by up to 10¹⁰ or more, nearly all too low, as were all 7 at attractive centres.", "barriers": "Missed. The cross-sections' own had a value for only 11, which missed by 0.02 eV on average, or as much as their size. Of the 16 classical barriers on the curves, 8 were under 0.1 eV, and the rest were 0.12 to 2.3 eV. So a high barrier or a small cross-section here doesn't show that the real capture is slow."}, "known_error": "A random sample, of 69 levels of 25 defects, was repeated in HSE06 in a cell about twice as large, at one k-point. In gaps over 2 eV the levels moved by 0.3% of the gap on average, the relaxation energies by 1.5% of their mean and the barriers by 5% of theirs. In narrower gaps those were 1.3%, 7% and 27%, the last mostly in a few cases. Cross-sections typically moved under twofold, but at worst by over 10⁵ (in Ge). By the later, fuller set of those repeats, about one in nine distances between the minima, and one in seven Huang–Rhys factors, moved by 10% or more. Searching 26 crossings in all coordinates changed their barriers by about 20% of their mean, and lowered 5 by over 0.1 eV. In a small cell, VASP's HSE06 repeated 172 sums of the two relaxation energies to 0.3% of their mean in the wider gaps, and to 0.5% in the narrower. In one more it ended in another electronic state, and was 55% higher. A barrier that rests on an extended curve is rough. Searching 61 defects again, with three times the random moves, found a lower state at 7 of their 183 stable charges (4%).", "definitions": "Q is the mass-weighted distance along the straight line from the higher charge's minimum (x = 0) to the lower's (x = 1). A charge's relaxation energy is its energy at the other's structure above its own minimum. Its phonon energy is from the cell's curvature along Q about that minimum, and its Huang–Rhys factor counts the phonons in its relaxation. A barrier on the curves is the least classical energy at which the two states meet, with the carrier at its band's edge. Tunnelling or a crossing off the line can make a real activation energy far lower, and a repulsive centre's field adds to it. Marcus's is (released − λ)²/4λ, for the mean relaxation energy λ, where the two are within twofold. A capture is inverted if it releases more than the final charge's relaxation energy. Light's energies are vertical ones, between the level and that band's edge. They're given where they lie in the gap and both charges keep the carrier on the defect, and don't show that it glows. A width is at half height, for a Gaussian. It takes one vibration along the line for all those in the cell, and so is narrower than they would give wherever soft and stiff ones both take part. A cross-section is for direct capture by many phonons alone, into one final structure, and is the coefficient over √(3kT/m), with the density-of-states mass. It leaves out capture through excited or hydrogen-like states, other vibrations, Auger capture and light, so a real one can be far larger. The carrier is taken to be in its band, though many oxides trap holes by themselves. A host's atom between the sites, with an empty site beside it, has sometimes just swung aside by about 1 Å, with its bonds whole. A small v is a vacancy.", "notes_with_values_in_HSE06_unless_they_name_another_method": ["In this host HSE06 traps a hole with no defect, about 0.11 eV from its band's edge. So a defect binds one only by as much as its level is deeper than that."], "band_gap_eV": {"HSE06": 5.72, "DD-r²SCAN": 6.58, "HISS": 6.58, "r²SCAN": 4.59}, "level_above_valence_band_eV": {"HSE06": 2.99, "DD-r²SCAN": 3.51, "HISS": 3.66, "r²SCAN": 2.26}, "distance_between_the_minima_u½Å": {"HSE06": 2.31, "DD-r²SCAN": 2.37, "HISS": 2.42, "r²SCAN": 2.17}, "longest_move_of_an_atom_Å": {"HSE06": 0.18, "DD-r²SCAN": 0.19, "HISS": 0.19, "r²SCAN": 0.17}, "part_of_each_relaxation_energy_from_ions_beyond_the_cell_eV": 0.28, "states": [{"charge": -1, "net_spin_μB": 1, "structure_in_HSE06": "One C lies on a 4-fold site of O, with 1 Ti at 1.97 Å, 3 Hf at 2.25 to 2.34 Å and 6 O at 2.55 to 2.90 Å. One Ti lies on a 7-fold site of Hf, with 6 O at 1.92 to 2.36 Å and 1 C at 1.97 Å. Those two atoms are 1.97 Å apart.", "relaxation_energy_eV": {"HSE06": 1.05, "DD-r²SCAN": 1.09, "HISS": 1.15, "r²SCAN": 0.96}, "phonon_energy_meV": {"HSE06": 35, "DD-r²SCAN": 35, "HISS": 36, "r²SCAN": 35}, "Huang_Rhys_factor": {"HSE06": 25.0, "DD-r²SCAN": 26.0, "HISS": 28.0, "r²SCAN": 23.0}}, {"charge": -2, "net_spin_μB": 0, "structure_in_HSE06": "One C lies on a 4-fold site of O, with 1 Ti at 1.88 Å, 3 Hf at 2.17 to 2.23 Å and 5 O at 2.67 to 2.82 Å. One Ti lies on a 7-fold site of Hf, with 1 C at 1.88 Å and 6 O at 1.98 to 2.46 Å. Those two atoms are 1.88 Å apart.", "relaxation_energy_eV": {"HSE06": 1.04, "DD-r²SCAN": 1.08, "HISS": 1.14, "r²SCAN": 0.96}, "phonon_energy_meV": {"HSE06": 35, "DD-r²SCAN": 35, "HISS": 35, "r²SCAN": 35}, "Huang_Rhys_factor": {"HSE06": 25.0, "DD-r²SCAN": 26.0, "HISS": 28.0, "r²SCAN": 23.0}}], "electron_capture": {"reaction": "C_O–Ti_Hf(-1) + e⁻ → C_O–Ti_Hf(-2)", "centre": "repulsive", "energy_released_eV": {"HSE06": 2.73, "DD-r²SCAN": 3.07, "HISS": 2.92, "r²SCAN": 2.33}, "Marcus's_barrier_eV": {"HSE06": 0.68, "DD-r²SCAN": 0.9, "HISS": 0.69, "r²SCAN": 0.49}, "emitted_light_eV": {"HSE06": 1.69, "DD-r²SCAN": 1.99, "HISS": 1.78, "r²SCAN": 1.36}, "its_width_at_0_K_eV": {"HSE06": 0.52, "DD-r²SCAN": 0.53, "HISS": 0.54, "r²SCAN": 0.51}, "absorbed_light_that_frees_the_carrier_eV": {"HSE06": 3.78, "DD-r²SCAN": 4.16, "HISS": 4.07, "r²SCAN": 3.28}, "doubts_on_the_cross_section": "With the coupling at C_O–Ti_Hf(-1) instead, HSE06 gives under 1e-24 cm².", "direct_multiphonon_cross_section_at_300_K_cm²": {"HSE06": 8.4e-23, "DD-r²SCAN": "under 1e-24", "HISS": 4e-23, "r²SCAN": 7.5e-21}, "in_HSE06": {"coupling_eV_per_u½Å": 0.057, "coupling_taken_at": "C_O–Ti_Hf(-2)", "Sommerfeld_factor_at_300_K": 0.009, "coefficient_at_300_K_cm³_per_s": 7.9e-16, "cross_section_cm²": {"150 K": 1.9e-24, "450 K": 1.8e-21}, "its_activation_energy_near_300_K_eV": 0.18}}, "hole_capture": {"reaction": "C_O–Ti_Hf(-2) + h⁺ → C_O–Ti_Hf(-1)", "centre": "attractive", "energy_released_eV": {"HSE06": 2.99, "DD-r²SCAN": 3.51, "HISS": 3.66, "r²SCAN": 2.26}, "barrier_rests_on_an_extended_curve_in": "HSE06, DD-r²SCAN, HISS and r²SCAN", "Marcus's_barrier_eV": {"HSE06": 0.9, "DD-r²SCAN": 1.35, "HISS": 1.38, "r²SCAN": 0.44}, "emitted_light_eV": {"HSE06": 1.94, "DD-r²SCAN": 2.42, "HISS": 2.5, "r²SCAN": 1.3}, "its_width_at_0_K_eV": {"HSE06": 0.52, "DD-r²SCAN": 0.53, "HISS": 0.54, "r²SCAN": 0.5}, "absorbed_light_that_frees_the_carrier_eV": {"HSE06": 4.03, "DD-r²SCAN": 4.59, "HISS": 4.79, "r²SCAN": 3.22}, "doubts_on_the_cross_section": "An attractive centre often captures much faster through its hydrogen-like states.", "direct_multiphonon_cross_section_at_300_K_cm²": {"HSE06": "under 1e-24", "DD-r²SCAN": "under 1e-24", "HISS": "under 1e-24", "r²SCAN": 1.6e-21}, "in_HSE06": {"coupling_eV_per_u½Å": 0.0003, "coupling_taken_at": "C_O–Ti_Hf(-1)", "Sommerfeld_factor_at_300_K": 30.0}}, "agreement_between_methods": {"the_level_lies": {"in the gap's upper half": "HSE06, DD-r²SCAN and HISS", "in the gap's lower half": "r²SCAN"}, "the_lower_barrier_on_the_curves_is": {"the electron's": "HSE06, DD-r²SCAN and HISS", "neither, within 0.05 eV or both too high": "r²SCAN"}, "the_electron's_capture_is": {"inverted": "HSE06, DD-r²SCAN, HISS and r²SCAN"}, "the_hole's_capture_is": {"inverted": "HSE06, DD-r²SCAN, HISS and r²SCAN"}, "range_of_λ_among_the_hybrids_as_percent_of_its_mean": 9}, "atoms_in_HSE06": {"orbital_that_takes_the_carrier": "By Löwdin's projections at x = 0.5 and one k-point, which can make like atoms differ, it has 51% on C1 (mostly p), 9% on Hf3 (mostly d), 8% on Ti1 (mostly d) and 5% on Hf1 (mostly d), and 1% on the half of the atoms that is furthest from the defect.", "bonds_and_near_distances_that_change_most_Å_from_-1_to_-2": ["O5–Ti1 2.304 → 2.460", "O4–Ti1 2.123 → 2.276", "O6–Ti1 2.355 → 2.230", "Hf3–C1 2.339 → 2.220", "O1–Ti1 1.921 → 2.026", "O3–Ti1 2.108 → 2.200"], "columns": "atom | place at x = 0, in Å from the defect's middle | move to x = 1, in Å | moments at x = 0 and 1, in μB | Bader charges likewise", "nearest_atoms": ["C1 | -0.27 -0.69 -0.65 | -0.06 -0.01 -0.07 | 0.55 0.00 | -1.46 -1.79", "Ti1 | 0.27 0.69 0.65 | -0.04 -0.17 -0.06 | 0.01 0.00 | 2.25 2.18", "O1 | 1.36 2.11 -0.05 | 0.00 -0.04 -0.03 | 0.00 0.00 | -1.32 -1.35", "O2 | 1.93 -0.40 0.93 | 0.00 -0.04 0.01 | 0.01 0.00 | -1.32 -1.33", "O3 | -1.30 1.73 1.60 | -0.02 -0.01 0.00 | 0.00 0.00 | -1.39 -1.41", "O4 | 0.96 1.28 2.56 | 0.02 0.01 0.03 | 0.00 0.00 | -1.34 -1.34", "Hf1 | -1.96 -1.89 0.24 | 0.04 0.02 -0.03 | 0.06 0.00 | 2.67 2.64", "O5 | -0.94 1.74 -1.02 | -0.07 0.11 -0.06 | 0.06 0.00 | -1.37 -1.39", "Hf2 | 0.65 -2.34 -1.97 | -0.03 0.03 0.04 | 0.04 0.00 | 2.69 2.67", "Hf3 | -1.56 0.21 -2.38 | 0.04 0.01 0.03 | 0.12 0.00 | 2.70 2.65", "O6 | -0.87 -0.93 1.91 | 0.01 0.03 0.00 | 0.02 0.00 | -1.38 -1.39", "O7 | -2.75 -1.28 -1.67 | -0.03 0.02 0.00 | 0.01 0.00 | -1.36 -1.36"]}, "curves_in_HSE06": {"columns": "x | Q in u½Å | the cell's energy in eV above its own minimum, of C_O–Ti_Hf(-1) | of C_O–Ti_Hf(-2). Brackets mark a point that the curve leaves out, as one charge's electrons are changing their state there or before it, and a dash one that wasn't obtained.", "points": ["-1.77 | -4.09 | 2.605 | 5.706", "-1.31 | -3.03 | 1.406 | 3.993", "-0.87 | -2.00 | 0.605 | 2.618", "-0.42 | -0.98 | 0.143 | 1.534", "0.00 | 0.00 | 0.000 | 0.761", "0.25 | 0.58 | 0.049 | 0.430", "0.50 | 1.16 | 0.194 | 0.192", "0.75 | 1.74 | 0.433 | 0.048", "1.00 | 2.31 | 0.766 | 0.000", "1.43 | 3.30 | 1.540 | 0.143", "1.87 | 4.33 | 2.614 | 0.605", "2.32 | 5.37 | (3.886) | 1.407", "2.78 | 6.44 | – | 2.609"]}, "host_crystal": {"primitive_cell_Å": ["5.1136 0.0000 -0.0068", "0.0000 5.1816 0.0000", "-0.8647 0.0000 5.2237"], "supercell_matrix": [[-1, 2, -1], [1, 2, 1], [2, -1, -1]], "nearest_image_Å": 12.4, "means_over_directions_in_r²SCAN": {"optical_permittivity": 4.55, "static_permittivity": 17.6, "mean_longitudinal_optical_phonon_meV": 83}, "masses_of_one_band_and_valley_in_HSE06": {"electron": {"density_of_states": 1.6, "harmonic_mean": 1.3}, "hole": {"density_of_states": 3.1, "harmonic_mean": 2.7}}}, "notes_on_the_results": {"notes_with_values_in_HSE06_unless_they_name_another_method": ["C_O–Ti_Hf(-1) is never the lowest charge (a negative U), by at least 0.21 eV: +2 and -2 are equal at 3.20 eV from the valence band's edge, though their lowest states and its own aren't all on one kind of site."]}, "run_times": ["HSE06 relaxation and search for lower electronic states in our DFT code, 3 runs (144 atoms): 36 to 40 s each on one H100.", "HSE06 in our DFT code: both charges' relaxations, the points of both curves, and the searches for lower electronic states (144 atoms): 321 s on one H100.", "HSE06 relaxation of the perfect supercell, and band edges in the primitive cell, in our DFT code (144 atoms): 19 s on one H200.", "HSE06 electron–phonon couplings with the band edges in our DFT code (144 atoms): 163 s on one H100.", "DD-r²SCAN in our DFT code: both charges' relaxations, the points of both curves, and the searches for lower electronic states (144 atoms): 377 s on one H100.", "DD-r²SCAN relaxation of the perfect supercell, and band edges in the primitive cell, in our DFT code (144 atoms): 17 s on one H200.", "HISS in our DFT code: both charges' relaxations, the points of both curves, and the searches for lower electronic states (144 atoms): 370 s on one H100.", "HISS relaxation of the perfect supercell, and band edges in the primitive cell, in our DFT code (144 atoms): 49 s on one H200.", "r²SCAN in our DFT code: both charges' relaxations, the points of both curves, and the searches for lower electronic states (144 atoms): 1,641 s on 32 vCPUs (Intel Xeon 6975P-C).", "r²SCAN relaxation of the perfect supercell, and band edges in the primitive cell, in our DFT code (144 atoms): 20 s on 32 vCPUs (AMD EPYC)."]}